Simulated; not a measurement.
{"formula": "Sc3Zr3PdTe2", "space_group": "P-62m", "property": "optical response and colour of a metal", "method": {"name": "r²SCAN", "program": "dft", "known_error": "In our tests on 21 metals, its reflectance near 633 nm missed the measured one by 4 percentage points in the median, but by 19 to 28 in copper, TiN and AuAl₂, and in an earlier test by 38 in VN."}, "notes": ["The spectrum is that of independent particles, without local fields or spin–orbit coupling. The free electrons' damping isn't calculated, but taken as 0.1 eV. The transitions between bands are smeared by 0.1 eV, and their lifetimes, which would smooth peaks and dips, are left out.", "A reflectance is a flat surface's at normal incidence, and the colour is that of its mirror reflection in daylight. They and ε are means over polarisations. The film is free-standing and has that mean ε, and the sunlight is AM1.5G. The sphere is far smaller than the wavelength, and a value for a range is a mean over photon energy.", "The lowest plasmon is taken as the first energy at which ε₁ rises through zero with an ε₂ under 2, or under 5 if that zero is sharp. The strongest peak of energy loss can lie far higher. Over 8 eV ε₁ often grazes zero, so the plasmon can be many eV wide, and another zero could have counted. Its energy hasn't been tested against measurement."], "structure": {"cell": {"a": 7.858, "c": 3.738}, "sites": [["Sc", "3f", 0.4008, 0, 0], ["Zr", "3g", 0.7519, 0, 0.5], ["Pd", "1a", 0, 0, 0], ["Te", "2d", "1/3", "2/3", 0.5]], "relaxed_in": "r²SCAN", "starting_structure": "a calculated one from the Open Quantum Materials Database"}, "values": {"unscreened_plasma_energy_of_free_electrons_eV": 3.04, "least_unscreened_plasma_energy_over_polarisations_eV": 1.93, "polarisation_of_plasmon_and_onset": "along c", "lowest_plasmon_eV": 16.17, "interband_onset_eV": null, "reflectance_percent": {"450 nm": 46, "550 nm": 48, "633 nm": 52, "650 nm": 52}, "permittivity_at_633_nm": {"ε1": -0.37, "ε2": 16}, "interband_ε2": {"0.5 eV": 36, "0.75 eV": 40, "1 eV": 36, "1.25 eV": 35, "1.5 eV": 22, "2 eV": 15, "3 eV": 12, "5 eV": 9.8}, "plasmonic_quality_−ε1/ε2_at_633_nm": 0.02, "colour_CIELAB": {"L*": 75, "a*": 3, "b*": 4, "C*": 5}, "sunlight_absorbed_by_an_opaque_piece_percent": 45, "daylight_through_a_10_nm_film_percent": 31, "width_of_hyperbolic_range_eV": 0.0, "absorption_of_a_small_sphere_in_water_um2_per_um3": {"400 to 700 nm": 18, "700 to 1350 nm": 5.6}, "mean_interband_ε2_from_800_to_2500_nm": 35}, "ground_state": {"method": "r²SCAN", "program": "dft", "energy_above_hull_meV_per_atom": 61, "magnetic_order": "none"}, "notes_on_the_results": {"notes": ["The free electrons' plasma energy is 3.04 eV (1.9 across c and 4.5 along c). The plasmon is given for light polarised along c, where the crystal conducts best. That polarisation's ε₁ first rises through zero at 2.43 eV, but with an ε₂ of 7.0 that is too damped to count as a plasmon. The lowest zero that is sharp, or has little loss, is the plasmon at 16.17 eV.", "For light polarised along c, the ε₂ of the transitions between bands is already over 1 at 0.3 eV, the lowest energy that is looked at, so no onset is given. A clear window, in which it stays under 1 just above the plasmon, is looked for only where the plasmon lies under 5 eV.", "At 633 nm, by axis, ε is 4.4 + 16i across c and −9.9 + 15i along c. Depending on the polarisation, it reflects 46% across c and 65% along c, a contrast of 19 points.", "The absorption of a small sphere of it in water has no strong, clear peak between 0.5 and 5 eV, but rises to 49 μm² per μm³ by 5 eV. The sphere's plasmon needs ε₁ near −3.5 and a small ε₂.", "From 0.3 eV, the lowest energy that is looked at, to 1.24 eV, ε₁ is negative for one polarisation and positive for another, and that is the widest of several such stretches. But to count as hyperbolic it has to be larger in size than ε₂ in both, and no such range is 0.05 eV wide. Within that stretch it comes nearest at 0.56 eV, where ε is 25 + 41i across c and −31 + 44i along c."]}, "run_times": {"this_property": ["r²SCAN single point with independent-particle optics (9 atoms, 432 k-points, 154 bands, k·p interpolation between the k-points): 3.3 min on 4 vCPUs (Intel Xeon)."]}}